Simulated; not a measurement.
{"formula": "Sr2Hf7O16", "space_group": "R-3", "property": "Seebeck coefficient against doping and temperature", "of": {"carriers": "holes"}, "method": {"name": "Boltzmann equation at a constant relaxation time, on HSE06's bands with spin–orbit coupling, as our own script fitted them to its levels and r²SCAN's", "program": "The DFT code and BoltzTraP2 26.3.1", "known_error": "In our only tests with gaps over 1 eV in r²SCAN, on three oxides and TiCoSb, whose gaps reach 2.2 eV, it fell short of all 14 measured coefficients, typically by a third. Our checks add no k-points between the lines that a note describes, so a value can occasionally be off by several times what they show, above all where many bands cross near an edge, as in a supercell."}, "notes": ["Each mass is that of one parabolic band with as many holes and the same conductivity or Seebeck coefficient.", "The values without an axis are for grains of all orientations side by side.", "While one sign of carrier conducts, the coefficient depends on how the relaxation time changes with energy, and not on its length. The second set of values has scattering in proportion to the density of states, which in doped crystals missed measurements by more, nearly always falling short, and sometimes had the wrong sign.", "Doping only moves the Fermi level in the static crystal's bands, which is crude at 10²¹ per cm³. Phonon drag and polarons are left out, and whether the crystal can be so doped or so heated isn't calculated.", "The remaining notes are on the crystal's structure and ground state.", "The gap in r²SCAN is typically 20 to 30% too narrow, by our tests."], "caution": "Some of these results are doubtful; see the notes after them.", "structure": {"cell": {"a": 6.376, "c": 26.664}, "sites": [["Sr", "6c", 0, 0, 0.3337], ["Hf", "3a", 0, 0, 0], ["Hf", "18f", 0.0022, 0.3703, 0.8848], ["O", "6c", 0, 0, 0.2362], ["O", "6c", 0, 0, 0.4296], ["O", "18f", 0.0053, 0.2785, 0.9574], ["O", "18f", 0.0129, 0.2864, 0.1367]], "relaxed_in": "r²SCAN", "starting_structure": "a calculated one from the Materials Project"}, "values": {"net_doping_per_cm3": [1e+18, 1e+19, 1e+20, 1e+21], "seebeck_coefficient_microvolt_per_K": {"300 K": [660, 462, 266, 85], "600 K": [735, 537, 339, 152], "900 K": [785, 586, 388, 197]}, "seebeck_coefficient_with_scattering_by_density_of_states_microvolt_per_K": {"300 K": [634, 437, 244, 63], "600 K": [697, 499, 301, 102], "900 K": [734, 536, 337, 139]}, "seebeck_coefficient_by_axis_microvolt_per_K": {"a": {"300 K": [664, 465, 268, 82], "600 K": [728, 530, 332, 139], "900 K": [772, 574, 376, 182]}, "c": {"300 K": [600, 403, 211, 198], "600 K": [840, 642, 451, 287], "900 K": [894, 695, 498, 298]}}, "conductivity_over_relaxation_time_1e18_per_ohm_m_s": {"300 K": [0.0074, 0.074, 0.74, 7.0], "600 K": [0.0066, 0.066, 0.65, 6.0], "900 K": [0.0054, 0.054, 0.53, 4.8]}, "conductivity_over_relaxation_time_by_axis_1e18_per_ohm_m_s": {"a": {"300 K": [0.011, 0.11, 1.1, 10], "600 K": [0.0093, 0.093, 0.92, 8.2], "900 K": [0.0072, 0.072, 0.71, 6.3]}, "c": {"300 K": [0.0012, 0.011, 0.1, 0.62], "600 K": [0.0012, 0.012, 0.12, 1.5], "900 K": [0.0017, 0.017, 0.17, 1.9]}}, "fermi_level_below_the_valence_band_top_eV": {"300 K": [-0.14, -0.08, -0.01, 0.09], "600 K": [-0.33, -0.21, -0.08, 0.06], "900 K": [-0.54, -0.36, -0.18, 0.02]}, "conductivity_mass_in_electron_masses": {"300 K": [3.8, 3.8, 3.8, 4.0], "600 K": [4.3, 4.3, 4.3, 4.7], "900 K": [5.3, 5.3, 5.3, 5.8]}, "seebeck_mass_in_electron_masses": {"300 K": [3.6, 3.6, 3.6, 3.0], "600 K": [3.3, 3.2, 3.2, 3.1], "900 K": [3.2, 3.2, 3.2, 3.1]}, "highest_power_factor_over_relaxation_time_1e10_W_per_m_K2_s": {"300 K": 6.8, "600 K": 14, "900 K": 19}, "doping_at_that_power_factor_per_cm3": {"300 K": 4e+20, "600 K": 8e+20, "900 K": 1e+21}, "seebeck_coefficient_at_that_power_factor_microvolt_per_K": {"300 K": 162, "600 K": 166, "900 K": 197}, "gap_of_these_bands_eV": 6.14}, "ground_state": {"method": "r²SCAN", "program": "dft", "energy_above_hull_meV_per_atom": 4, "magnetic_order": "none"}, "notes_on_the_results": {"notes": ["The bands are r²SCAN's, corrected by a fit to HSE06's own levels at 34 k-points. Near the edges the fit misses a point that is left out of it by about 4 meV, on average.", "The bands have a gap of 6.14 eV, against a gap of 5.01 eV in r²SCAN with spin–orbit coupling.", "Within 0.3 eV of their top, the valence bands have maxima at the zone-boundary point k = (0, 0, 1.5) (one valley), at Γ (one valley, 0.14 eV lower) and at Γ (one valley, 0.21 eV lower). Here k is in the reciprocal axes of the conventional cell. Valleys with a barrier of under 15 meV between them count as one. Where two bands cross, the interpolation can make the crossing look like a valley.", "The sums count the calculated bands' states within 1.2 eV of the band edges, with BoltzTraP2's limit on the Fermi function's argument (fd._FD_XMAX) set to 60. For the second set, our script finds the mean squared velocity at each energy in bins of 0.005 meV, on up to eight randomly shifted k-meshes.", "BoltzTraP2 interpolated the bands from 441 k-points that symmetry leaves distinct, and misses further points near the edges by about 1 meV. The crystal's lattice planes lie up to 8.9 Å apart, so each k-point near a band edge was put on a line of 16 across the zone, at right angles to those planes. As a check, the sums were repeated with lines of half as many, and with a Fourier series that is smoother from one line to the next, each time with other random shifts. That changes the given tables of Seebeck coefficients and conductivities by 2% or less, with a coefficient's size taken as at least 86 μV/K and at most 500.", "The highest power factor is sought among the dopings of 10¹⁷ to 10²¹ per cm³ that give the coefficient the carriers' own sign, and leave the Fermi level within 0.5 eV of the gap. At 900 K it is still rising at one of those limits."]}, "run_times": {"this_property": ["r²SCAN+SOC single point with band energies, 5 runs (25 atoms, 32 k-points): from 17 s (bands at 4 k-points) to 54 s (bands at 39 k-points) on 16 vCPUs (AMD EPYC), summing to 3.5 min.", "Gaussian-process model of a hybrid's correction to the bands, 3 runs: 1 s each on 4 vCPUs (AMD EPYC), summing to 3 s.", "HSE06+SOC single point with band energies, 5 runs (25 atoms, 16 k-points, bands at 6 k-points, light settings): 2.3 to 4.8 min each on 32 vCPUs, summing to 15 min.", "r²SCAN+SOC single point with band energies, 7 runs (25 atoms, 32 k-points): from 53 s (bands at 49 k-points) to 2.8 min (bands at 48 k-points) on 16 vCPUs (Intel Xeon), summing to 11 min.", "BoltzTraP2, band interpolation and Boltzmann transport, 3 runs (25 atoms, 23 bands): from 37 s (441 irreducible k-points) to 40 s (221 irreducible k-points) on 4 vCPUs (AMD EPYC), summing to 1.9 min.", "BoltzTraP2, band interpolation and search for valleys (25 atoms, 23 bands, 108 irreducible k-points): 3 s on 4 vCPUs (AMD EPYC).", "Together these used 12 vCPU-hours."]}}